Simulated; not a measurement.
{"formula": "Pr2MgIrO6", "space_group": "P2_1/c", "property": "magnetic ground state among collinear orders", "method": {"name": "r²SCAN", "program": "our DFT code", "known_error": "On insulators without a U in our tests, it told rightly whether a magnet has a net moment or is an antiferromagnet in 124 of 135, missed measured ordered moments by 0.4 μB on average, and gave an order to 9 of 22 that really have none. Its competing phases and elements may have used one too. Put on one zero, their energies agreed within 0.13 meV per atom in nine of ten, but about one magnetic run in fifty ended in another state."}, "notes": ["The moments are spins alone, and a site's is that within a sphere whose radius is about 0.4 of its atom's shortest bond. That holds only a third to three quarters of a 4d or 5d ion's spin.", "A label such as O1 counts that element's sites, in the structure's order.", "Pr is calculated as trivalent, with its 4f electrons held in the core, so their moment and levels are left out. Its PAW file is pslibrary's, regenerated with an added f projector that was set by agreement with VASP.", "Pr's filled 4f level can really lie above the anions' bands, and narrow the gap greatly.", "The runs with spin–orbit coupling and without it were VASP's, in r²SCAN, since our DFT code can't add it with our PAW files that hold 4f electrons in the core."], "caution": "Some of these results are doubtful; see the notes after them.", "values": {"magnetic_order_without_4f_moments": "ferromagnetic", "kind_of_order_is_decided_in_this_method": false, "net_moment_without_4f_moments_μB_per_formula_unit": 1.0, "magnetisation_without_4f_moments_T": 0.095, "site_moments_without_4f_moments_μB": {"Ir": 0.47, "O1": 0.08, "O3": 0.07}, "list_of_orders": [{"order": "parallel spins", "energy_meV_per_magnetic_atom": 0}, {"order": "spins opposed in all of the Ir–Ir pairs at 5.52 Å, all at 5.56 Å and none at 5.70 Å", "energy_meV_per_magnetic_atom": 0.4}, {"order": "spins opposed in none of the Ir–Ir pairs at 5.52 Å, half at 5.56 Å and none at 5.70 Å", "energy_meV_per_magnetic_atom": 1.5}, {"order": "spins opposed in all of the Ir–Ir pairs at 5.52 Å, half at 5.56 Å and none at 5.70 Å", "energy_meV_per_magnetic_atom": 3.6}]}, "structure": {"cell": {"a": 5.521, "b": 5.704, "c": 9.592, "beta": 125.47}, "sites": [["Pr", "4e", 0.2641, 0.0548, 0.7485], ["Mg", "2a", 0, 0, 0], ["Ir", "2d", 0.5, 0, 0.5], ["O", "4e", 0.1654, 0.0213, 0.2529], ["O", "4e", 0.253, 0.7084, 0.0489], ["O", "4e", 0.3468, 0.2124, 0.0459]], "relaxed_in": "r²SCAN", "starting_structure": "a calculated one from the Materials Project"}, "measured": ["The measured magnetic order of its Ir atoms is antiferromagnetic, down to 2 K, by magnetic susceptibility, on a polycrystal (Bandyopadhyay et al., arXiv:1908.05973, 2019).", "A real order can be non-collinear, or repeat over a longer distance than any of the few arrangements that are calculated."], "ground_state": {"method": "r²SCAN", "program": "our DFT code", "energy_above_hull_meV_per_atom": 0}, "notes_on_the_results": {"notes": ["By their coarse meshes of k-points, the list's energies can be several meV off.", "The magnetic order is undecided, since the lowest states are too close to rank with confidence. One of them has opposed spins and no net moment, and the values are for another.", "This is the lowest state found from ten collinear starts. The list's distances and energies, per Ir, are from rougher runs with fewer k-points, on the structure relaxed from parallel spins. With the full k-points, and relaxed only where that promised a gain, the best other state lies 0.4 meV per Ir higher. The gap depends on the order: in r²SCAN and on the same k-points, another state, with opposed spins and no net moment, has a gap that is 0.17 eV wider. The list leaves out further states, from +3.7 up.", "Its bands and formation energy have no values with spin–orbit coupling, since the run with it ended with other moments than the run without, which may or may not be the coupling's doing.", "The sizes of their spin moments in μB with the coupling, and in brackets without it, are: Ir 0.23 (0.47), net 0.46 (1.00) per formula unit.", "Without a U, the gap in r²SCAN of a compound with moments on an open d shell can be several times too narrow.", "The ground state leaves out spin–orbit coupling, which is strong on Ir, and can change or remove the moments, and with them the order and any gap."]}}